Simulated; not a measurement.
{"series": "adsorption of a growth species, as the face changes (reaction: As₂(g) → As₂*; crystal: InP; cover: none)", "what_changes": "the face", "about": "These values are gathered from the members' own records, and the series may have further members that aren't given here. A pair of members is compared in the methods that have both. The methods disagree on it if two put it in opposite orders, each by more than any stated margin, and it's otherwise too close to tell if one is within that margin. Signs are counted likewise. A percentage is null where the mean size is within the margin. Agreement between methods doesn't show that they're right.", "quantities": [{"quantity": "the adsorption energy, in eV", "methods_and_checks": ["Plane-wave PAW DFT on slabs in the DFT code, with no zero-point terms. A learned potential proposed the structures, r²SCAN+rVV10 converged them, and any other method is a single point on those. This sort of step hasn't been checked against measurements. Where 17 of our saddles' energies from the gas were set against experiments, mostly for small molecules on silicon and metals, r²SCAN+rVV10 was off by 0.38 eV on average (70% of their mean size), and too low in 16. On the same structures the error was 0.30 eV (55%) in rev-vdW-DF2, 0.28 eV (51%) in RPBE. RPBE has no dispersion term, so can put a state that dispersion binds, as it does a large adsorbed molecule, far too high. The methods' agreement is therefore also counted without it."], "members": [{"member": "(001)-2×4 with mixed dimers", "note": "Its own record lists a doubt. It opens a bond of the surface's as it binds.", "r²SCAN+rVV10": -3.01, "HSE06-D3(BJ)": -3.38, "rev-vdW-DF2": -2.54, "RPBE": -1.96}, {"member": "(110)", "note": "Its own record lists a doubt. It opens a bond of the surface's as it binds.", "r²SCAN+rVV10": -1.47, "HSE06-D3(BJ)": -1.76, "rev-vdW-DF2": -1.38, "RPBE": -0.73, "ωB97M-V": -1.08}, {"member": "(111)A-2×2", "r²SCAN+rVV10": -1.51, "HSE06-D3(BJ)": -1.85, "rev-vdW-DF2": -1.29, "RPBE": -0.7, "ωB97M-V": -1.04}], "agreement": {"margin": 0.03, "all methods but RPBE": {"on_each_member's_sign": {"agree": 3, "disagree": 0}, "on_each_pair's_order": {"agree": 2, "disagree": 1}}, "all methods": {"on_each_member's_sign": {"agree": 3, "disagree": 0}, "on_each_pair's_order": {"agree": 2, "disagree": 1}}, "HSE06-D3(BJ) against r²SCAN+rVV10": {"on_each_member's_sign": {"agree": 3, "disagree": 0}, "on_each_pair's_order": {"agree": 3, "disagree": 0}, "mean_difference": -0.333, "mean_absolute_difference_as_percent_of_the_mean_size": 16.7, "mean_absolute_difference_in_changes_between_members_as_percent_of_their_mean_size": 5.2}, "rev-vdW-DF2 against r²SCAN+rVV10": {"on_each_member's_sign": {"agree": 3, "disagree": 0}, "on_each_pair's_order": {"agree": 2, "disagree": 1}, "mean_difference": 0.26, "mean_absolute_difference_as_percent_of_the_mean_size": 13.0, "mean_absolute_difference_in_changes_between_members_as_percent_of_their_mean_size": 24.7}, "ωB97M-V against r²SCAN+rVV10": {"on_each_member's_sign": {"agree": 2, "disagree": 0}, "on_each_pair's_order": {"agree": 0, "disagree": 1}, "mean_difference": 0.43, "mean_absolute_difference_as_percent_of_the_mean_size": 28.9, "mean_absolute_difference_in_changes_between_members_as_percent_of_their_mean_size": 200.0}, "RPBE against r²SCAN+rVV10": {"on_each_member's_sign": {"agree": 3, "disagree": 0}, "on_each_pair's_order": {"agree": 2, "disagree": 0, "too_close_to_tell": 1}, "mean_difference": 0.867, "mean_absolute_difference_as_percent_of_the_mean_size": 43.4, "mean_absolute_difference_in_changes_between_members_as_percent_of_their_mean_size": 20.1}}}]}